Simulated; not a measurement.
{"formula": "YbZrAs2", "space_group": "R-3m", "property": "optical response and colour of a metal", "method": {"name": "r²SCAN", "program": "dft", "known_error": "In our tests on 21 metals, its reflectance near 633 nm missed the measured one by 4 percentage points in the median, but by 19 to 28 in copper, TiN and AuAl₂, and in an earlier test by 38 in VN."}, "notes": ["The spectrum is that of independent particles, without local fields or spin–orbit coupling. The free electrons' damping isn't calculated, but taken as 0.1 eV. The transitions between bands are smeared by 0.1 eV, and their lifetimes, which would smooth peaks and dips, are left out.", "A reflectance is a flat surface's at normal incidence, and the colour is that of its mirror reflection in daylight. They and ε are means over polarisations. The film is free-standing and has that mean ε, and the sunlight is AM1.5G. The sphere is far smaller than the wavelength, and a value for a range is a mean over photon energy.", "Correlation, which makes the electrons of a narrow f band heavier, is left out, so the real plasma energies are probably lower. r²SCAN misplaces the f levels of Yb, so the transitions from or to them are unreliable.", "The lowest plasmon is taken as the first energy at which ε₁ rises through zero with an ε₂ under 2, or under 5 if that zero is sharp. The strongest peak of energy loss can lie far higher. Over 8 eV ε₁ often grazes zero, so the plasmon can be many eV wide, and another zero could have counted. Its energy hasn't been tested against measurement.", "The remaining notes are on the crystal's structure and ground state.", "r²SCAN binds trivalent Yb too weakly, by about 0.6 eV for each Yb atom beyond its usual error, and divalent YbCl₂ by 0.4, in our tests against measurement. It also puts Yb's filled 4f levels too high, which narrows the gap of a compound of divalent Yb or closes it."], "caution": "The crystal's structure or ground state is in some doubt; see the notes after the results.", "structure": {"cell": {"a": 3.94, "c": 19.704}, "sites": [["Yb", "3a", 0, 0, 0], ["Zr", "3b", 0, 0, 0.5], ["As", "6c", 0, 0, 0.2454]], "relaxed_in": "r²SCAN", "starting_structure": "a guess, made by putting other elements into another crystal's structure, and relaxing or resizing it with learned potentials"}, "values": {"unscreened_plasma_energy_of_free_electrons_eV": 2.18, "polarisation_of_plasmon_and_onset": "none, as they are those of the mean ε", "lowest_plasmon_eV": 17.57, "interband_onset_eV": null, "reflectance_percent": {"450 nm": 36, "550 nm": 41, "633 nm": 40, "650 nm": 40}, "permittivity_at_633_nm": {"ε1": 6.5, "ε2": 13}, "interband_ε2": {"0.5 eV": 37, "0.75 eV": 35, "1 eV": 20, "1.25 eV": 11, "1.5 eV": 12, "2 eV": 13, "3 eV": 8.3, "5 eV": 10}, "colour_CIELAB": {"L*": 70, "a*": -3, "b*": 5, "C*": 6}, "sunlight_absorbed_by_an_opaque_piece_percent": 56, "daylight_through_a_10_nm_film_percent": 34, "width_of_hyperbolic_range_eV": 0.0, "absorption_of_a_small_sphere_in_water_um2_per_um3": {"400 to 700 nm": 16, "700 to 1350 nm": 7.9}, "mean_interband_ε2_from_800_to_2500_nm": 23}, "ground_state": {"method": "r²SCAN", "program": "dft", "energy_above_hull_meV_per_atom": 0, "magnetic_order": "none"}, "notes_on_the_results": {"notes": ["The mean ε₁ first rises through zero at 0.39 eV, but with an ε₂ of 45 that is too damped to count as a plasmon. The lowest zero that is sharp, or has little loss, is the plasmon at 17.57 eV.", "Up to 8 eV, the mean ε₂ of the transitions between bands has a local peak of 11 at 4.8 eV. It is already over 1 at 0.3 eV, the lowest energy that is looked at, so no onset is given. A clear window, in which it stays under 1 just above the plasmon, is looked for only where the plasmon lies under 5 eV.", "At 633 nm, depending on the polarisation, it reflects 43% across c and 35% along c, a contrast of 9 points by the unrounded values.", "Between 0.5 and 5 eV, a small sphere of it in water absorbs with its most prominent peak at 1.23 eV, where its cross-section for each volume is 10 μm² per μm³ and ε is 0.03 + 9.0i for the polarisation that absorbs most. By 5 eV that cross-section has risen further, to 42. The sphere's plasmon needs ε₁ near −3.5 and a small ε₂.", "From 5.40 eV to 6.04 eV, ε₁ is negative for one polarisation and positive for another, and that is the widest of several such stretches. But to count as hyperbolic it has to be larger in size than ε₂ in both, and no such range is 0.05 eV wide. Within that stretch it comes nearest at 5.76 eV, where ε is −2.5 + 9.3i across c and 2.0 + 8.4i along c.", "The remaining notes are on the crystal's structure and ground state.", "Spin–orbit coupling takes the ground state's density of states at the Fermi level from 0.38 to 1.04 per eV per atom. So large a change may come from a sharp peak, and is then unreliable."]}, "run_times": {"this_property": ["r²SCAN single point with independent-particle optics (4 atoms, 864 k-points, 70 bands, k·p interpolation between the k-points): 91 s on 4 vCPUs (Intel Xeon)."]}}